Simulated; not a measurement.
{"formula": "CuNiInF6", "space_group": "P-31c", "property": "Bader charges", "method": {"name": "r²SCAN+U (U = 2.4 eV on Ni), with Bader's analysis of the density", "program": "our DFT code", "known_error": "In our tests on over 100 crystals, our DFT code's and VASP's mean charges of an element differed by 0.01 e in the median, and by about 0.3 e at most, in perchlorates, where our DFT code's match a calculation with all the electrons."}, "notes": ["A Bader charge is not an oxidation state: in a salt it's usually smaller, and in an alloy it also counts how the atoms share the space.", "Our own script averages the atoms' charges, and gives any maximum of the density on a bond between two like atoms of a non-metal or metalloid to those atoms.", "Electrons between the atoms, as in an electride, count as an atom's unless the density has a maximum there.", "The remaining notes are on the crystal's structure and ground state.", "r²SCAN+U can choose the wrong magnetic order, or give one to a crystal that really has none."], "caution": "The crystal's structure or ground state is in some doubt; see the notes after the results.", "structure": {"cell": {"a": 5.399, "c": 9.032}, "sites": [["Cu", "2b", 0, 0, 0], ["Ni", "2c", "1/3", "2/3", 0.25], ["In", "2d", "2/3", "1/3", 0.25], ["F", "12i", 0.0114, 0.3552, 0.1313]], "relaxed_in": "r²SCAN+U (U = 2.4 eV on Ni)", "starting_structure": "a calculated one from the Alexandria database"}, "values": {"mean_charges_e": {"Cu": 0.91, "Ni": 1.46, "In": 2.16, "F": -0.75}, "mean_basin_volumes_Å3": {"Cu": 12.6, "Ni": 8.9, "In": 11.6, "F": 13.5}}, "ground_state": {"method": "r²SCAN+U", "program": "our DFT code", "energy_above_hull_meV_per_atom": 136, "magnetic_order": "antiferromagnetic", "kind_of_order_is_decided_in_this_method": false}, "notes_on_the_results": {"notes": ["The remaining notes are on the crystal's structure and ground state.", "The magnetic order is undecided, since the lowest states are too close to rank with confidence.", "The crystal comes out as a metal with its U, which suits insulators: a U favours moments, and an order of charges or orbitals that would open a gap can be missed."]}, "run_times": {"this_property": ["Our DFT code, r²SCAN+U single point with Bader charges (18 atoms, 486 k-points, spin-polarised): 80 s on 16 vCPUs (AMD EPYC)."]}}